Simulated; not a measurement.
{"formula": "LaV2Al20", "space_group": "Fd-3m", "property": "the elastic constants, and the bulk, shear and Young's moduli, in a hybrid", "method": {"name": "small strains in a hybrid, starting from the crystal as relaxed in r²SCANh", "program": "dft", "run_in": "r²SCANh", "in_general": "The crystal is strained slightly along each independent direction, in the hybrid that relaxed it and its own magnetic order. Each cell's atoms are relaxed on a coarse k-mesh, and r²SCAN's change of stress on a fine one corrects for that, except in a magnetic or correlated insulator, or where a strain nearly closes r²SCAN's gap. The moduli are Hill's means at 0 K. The DFT code relaxes the crystal and each strained cell's atoms, and gives the stresses. Our own scripts combine them and fit the constants.", "caveats": ["Those differ slightly, which adds to the error of any difference between the runs, and can by itself fail a check."]}, "caution": "Some of these results are doubtful; see the notes after them.", "structure": {"origin_choice": 2, "cell": {"a": 14.466}, "sites": [["La", "8a", 0.125, 0.125, 0.125], ["V", "16d", 0.5, 0.5, 0.5], ["Al", "16c", 0, 0, 0], ["Al", "48f", 0.4879, 0.125, 0.125], ["Al", "96g", 0.0583, 0.0583, 0.3268]], "relaxed_in": "r²SCANh", "starting_structure": "a measured one from the Crystallography Open Database"}, "values": {"bulk_modulus_in_GPa": 100, "shear_modulus_in_GPa": 70, "Young's_modulus_in_GPa": 169}, "notes_on_the_results": {"notes": ["The DFT code strained the relaxed crystal in r²SCANh. Its largest moment is 0.06 μB. Its stresses are corrected for a coarse k-mesh by runs of r²SCAN. r²SCAN has next to no gap there, so a second coarse mesh checks that correction. With unscreened exchange a metal's shear constants may be further off.", "Elastic constants in GPa (atoms relaxed under strains of about 2%): C₁₁ = 188, C₁₂ = 56.2, C₄₄ = 72.2.", "A polycrystal, by Hill's mean: bulk modulus 100 GPa, shear modulus 69.6 GPa, Young's modulus 169 GPa, Poisson's ratio 0.22.", "With 16 k-points on the coarse mesh in place of 8, the bulk and shear moduli are 100 and 69.7 GPa, and single strains' stiffnesses move by up to 4%.", "Held at r²SCANh's lattice and not its own, and with its atoms relaxed, r²SCAN gives a bulk modulus of 100 GPa and a shear modulus of 68.4 GPa."], "on_the_method": {"caveats": ["The DFT code strained the relaxed crystal in r²SCANh. Its largest moment is 0.06 μB. Its stresses are corrected for a coarse k-mesh by runs of r²SCAN.", "r²SCAN has next to no gap there, so a second coarse mesh checks that correction. With unscreened exchange a metal's shear constants may be further off.", "With 16 k-points on the coarse mesh in place of 8, the bulk and shear moduli are 100 and 69.7 GPa, and single strains' stiffnesses move by up to 4%."]}}, "run_times": {"this_calculation": ["r²SCAN relaxation in a fixed cell for the elastic constants, 6 runs (46 atoms, 6×6×6 k-mesh, spin-polarised): from 2.6 min (3 steps) to 5.0 min (4 steps) on 16 vCPUs, summing to 23 min.", "r²SCANh relaxation in a fixed cell for the elastic constants, 2 runs (46 atoms, 2×2×2 k-mesh, spin-polarised, 4 steps): 8.8 to 13 min each on 16 vCPUs.", "r²SCANh relaxation in a fixed cell for the elastic constants, 3 runs (46 atoms, 2×2×2 k-mesh, spin-polarised): from 9.3 min (5 steps) to 25 min (6 steps) on 32 vCPUs, summing to 50 min.", "r²SCAN single point for the elastic constants, 5 runs (46 atoms): from 11 s (2×2×2 k-mesh) to 45 s (2×2×2 k-mesh, spin-polarised) on 4 vCPUs (AMD EPYC), summing to 2.0 min.", "r²SCAN single point for the elastic constants, 2 runs (46 atoms, 16 k-points, spin-polarised): 23 to 28 s each on 16 vCPUs (AMD EPYC).", "r²SCAN single point for the elastic constants, 4 runs (46 atoms, 6×6×6 k-mesh): from 10 s to 5.5 min (spin-polarised) on 16 vCPUs, summing to 11 min.", "r²SCANh single point for the elastic constants, 3 runs (46 atoms, 16 k-points): from 97 s to 7.0 min (spin-polarised) on 32 vCPUs (AMD EPYC), summing to 14 min.", "Together these used 49 vCPU-hours."]}}